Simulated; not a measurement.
{"formula": "Sc2MnRh5B2", "space_group": "P4/mbm", "property": "relaxed structure and formation energy", "method": {"name": "r²SCAN", "program": "dft", "known_error": "On magnetic metals in our tests, it missed measured formation enthalpies by 0.08 eV per atom and volumes by 2% on average. Its competing phases and elements may have used one too. Put on one zero, their energies agreed within 0.13 meV per atom in nine of ten, but about one magnetic run in fifty ended in another state."}, "notes": ["A learned potential took the relaxation's first steps, and DFT finished it. No distortion of lower symmetry was looked for, except any that an order of spins or orbitals brings, so the crystal may be unstable against one.", "The hull is built from a list of measured and predicted phases of these elements, in the same method. Most of those were relaxed by a learned potential and then loosely by DFT, which in a few left the potential's cell as it was.", "In our tests the cohesive energies of 22 transition metals missed by 0.4 eV per atom on average, and a compound carries its elements' errors in proportion.", "The states at the Fermi level are averaged over about 0.1 eV.", "A label such as Rh1 counts that element's sites, in the structure's order.", "Our list of phases has no other structure of this formula, so none was compared.", "r²SCAN can give a metal moments that are too large, or that the real one lacks, and can choose the wrong order."], "caution": "Some of these results are doubtful; see the notes after them.", "structure": {"cell": {"a": 9.33, "c": 3.046}, "sites": [["Sc", "4g", 0.1757, 0.6757, 0], ["Mn", "2a", 0, 0, 0], ["Rh", "2c", 0, 0.5, 0.5], ["Rh", "8j", 0.0707, 0.2189, 0.5], ["B", "4g", 0.3752, 0.8752, 0]], "relaxed_in": "r²SCAN", "before_relaxation": {"source": "a measured one from the Crystallography Open Database", "space_group": "P4/mbm", "cell": {"a": 9.371, "c": 3.059}, "sites": [["Sc", "4g", 0.1757, 0.6757, 0], ["Mn", "2a", 0, 0, 0], ["Rh", "2c", 0, 0.5, 0.5], ["Rh", "8j", 0.0705, 0.219, 0.5], ["B", "4g", 0.3762, 0.8762, 0]]}}, "values": {"formation_energy_eV_per_atom": -0.856, "energy_above_hull_meV_per_atom": 0, "cohesive_energy_eV_per_atom": 5.94, "band_gap_eV": 0.0, "states_at_fermi_level_per_eV_per_atom": 0.36, "unenhanced_sommerfeld_coefficient_mJ_per_K2_per_mol_of_atoms": 0.84, "density_g_per_cm3": 8.53, "volume_Å3_per_atom": 13.26, "magnetic_order": "ferromagnetic", "kind_of_order_is_decided_in_this_method": false, "net_moment_μB_per_formula_unit": 4.23, "dimensions_of_bonding": 3, "is_polar": false, "nearest_neighbours_Å": {"Rh–B": 2.17, "Mn–Rh": 2.63, "Sc–B": 2.63}, "neighbours": {"Sc": "3 B (1 at 2.63 and 2 at 2.84 Å), 10 Rh (2 at 2.77, 4 at 2.84 and 4 at 2.93 Å) and 2 Sc at 3.05 Å", "Mn": "8 Rh at 2.63 Å and 2 Mn at 3.05 Å", "Rh1": "4 B at 2.24 Å, 6 Rh (4 at 2.70 and 2 at 3.05 Å) and 4 Sc at 2.77 Å", "Rh2": "2 B at 2.17 Å (89° apart), 2 Mn at 2.63 Å, 6 Rh at 2.70 to 3.05 Å and 4 Sc (2 at 2.84 and 2 at 2.93 Å)", "B": "6 Rh (4 at 2.17 and 2 at 2.24 Å) and 3 Sc (1 at 2.63 and 2 at 2.84 Å)"}, "shortest_distances_of_other_pairs_Å": {"Sc–Mn": 3.44}, "lowest_mixture_of_other_formulas": [{"formula": "Sc3Rh5B2", "space_group": "P4/mbm", "share_of_atoms": 0.667, "formation_energy_eV_per_atom": -0.943, "structure_is_from": "the Materials Project"}, {"formula": "Mn3Rh5B2", "space_group": "P4/mbm", "share_of_atoms": 0.333, "formation_energy_eV_per_atom": -0.489, "structure_is_by_analogy": true}], "energy_above_that_mixture_meV_per_atom": -64}, "measured": ["Measured at an unlisted temperature: a = 9.371 Å and c = 3.059 Å (Nagelschmitz et al., Zeitschrift für anorganische und allgemeine Chemie, 2001; COD 1510758). The relaxed volume is 1.3% smaller. In the measured cell, the relaxed fractional coordinates put every atom within 0.02 Å of its measured place.", "Measured: volume 13.43 Å³/atom (diffraction)."], "notes_on_the_results": {"notes": ["The formation energy is relative to hcp Sc (ferromagnetic in r²SCAN, unlike the real metal; the moments lower it by about 40 meV per atom), antiferromagnetic δ-Mn (lower in r²SCAN than its usual form), fcc Rh and α-rhombohedral B.", "The relaxed crystal is itself among the listed phases, one from the Materials Project, and the Materials Project or the COD lists a sample in its space group.", "The magnetic order is undecided, since the lowest states are too close to rank with confidence."]}, "run_times": {"relaxation_and_ground_state": ["r²SCAN single point (20 atoms, 32 k-points, spin-polarised): 20 s on 4 vCPUs (AMD EPYC).", "r²SCAN single point, 15 runs (spin-polarised): from 11 s (20 atoms, 162 k-points, light settings) to 91 s (40 atoms, 162 k-points, light settings) on 16 vCPUs (AMD EPYC), summing to 9.3 min.", "r²SCAN relaxation, 2 runs (20 atoms, 144 k-points, spin-polarised): 16 s (4 steps) and 20 s (5 steps) on 16 vCPUs (AMD EPYC).", "r²SCAN single point with band energies (20 atoms, 324 k-points, bands at 114 k-points, spin-polarised): 36 s on 16 vCPUs (AMD EPYC).", "Together these used 2.8 vCPU-hours."]}}